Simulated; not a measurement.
{"formula": "Ag2CdSnSe4", "space_group": "I-42m", "property": "piezoelectric response", "method": {"name": "r²SCAN+rVV10, from the Berry phases and stresses of strained cells, the Born charges and the vibrations at Γ, at 0 K, with the response to a field in r²SCAN", "program": "dft", "known_error": "In our tests of r²SCAN on three crystals like wurtzite, d₃₃ was 2 to 20% from the measured one, and a soft crystal's coefficients, or those whose electrons' and atoms' parts largely cancel, can be much further off."}, "notes": ["The coefficients are the independent ones of one domain, in Voigt's notation, with x along a and y in the plane of a and b. e is for a held strain, and d for a free crystal.", "The values leave out spin–orbit coupling.", "The remaining notes are on the crystal's structure and ground state.", "The ground state's two gaps alone don't show whether spin–orbit coupling has inverted the bands.", "r²SCAN+rVV10 puts Cu's and Ag's filled d levels too high, so such a compound's gap is typically 0.6 to 1.1 eV too narrow, and can close."], "caution": "Some of these results are doubtful; see the notes after them.", "values": {"largest_longitudinal_e_C_per_m2": null, "largest_longitudinal_d_pC_per_N": null, "largest_shear_d_pC_per_N": null, "size_of_hydrostatic_d_pC_per_N": null, "largest_longitudinal_g_mV_m_per_N": null, "largest_thickness_coupling_k2_percent": null, "largest_shear_thickness_coupling_k2_percent": null, "largest_clamped_film_e31f_C_per_m2": null, "largest_harvesting_figure_GPa": null, "e_C_per_m2": null, "d_pC_per_N": null}, "structure": {"cell": {"a": 5.971, "c": 12.358}, "sites": [["Ag", "4d", 0, 0.5, 0.25], ["Cd", "2a", 0, 0, 0], ["Sn", "2b", 0, 0, 0.5], ["Se", "8i", 0.2422, 0.2422, 0.376]], "relaxed_in": "r²SCAN+rVV10", "starting_structure": "a calculated one from the Open Quantum Materials Database"}, "ground_state": {"method": "r²SCAN+rVV10", "program": "dft", "energy_above_hull_meV_per_atom": 14, "magnetic_order": "none"}, "notes_on_the_results": {"notes": ["The numbers that follow are only as calculated, and are too unsure to count as results. In r²SCAN+rVV10 the least direct gap is only 0.14 eV, under our limit of 0.3 eV, below which the response to a field may not be converged.", "Piezoelectric stress coefficients, with x along a and y in the plane of a and b: e₁₄ = −0.26 and e₃₆ = −0.23 C/m². Strain coefficients, for a free crystal, as calculated but too unsure to count: d₁₄ = −19.3 and d₃₆ = −11.9 pC/N.", "Elastic constants, with the atoms free and no field: C₁₁ = 61.3, C₁₂ = 49.9, C₁₃ = 48.6, C₃₃ = 65.4, C₄₄ = 13.6 and C₆₆ = 19.3 GPa.", "The longitudinal e is largest in size along (x, y, z) = (0.58, 0.58, 0.58), at −0.29 C/m². Of that, +0.73 comes from the electrons with the atoms held, and −1.02 from the atoms' shifts.", "A plate's most nearly longitudinal thickness vibration has a coupling k² of up to 1.0%, with the plate's normal along (x, y, z) = (0.56, 0.56, 0.60). Along it, the static permittivity with the cell held is 12.9, and the stiffness against stretching is 74 GPa. A shear thickness vibration's k² is too unsure to count as a result, since a small error in the forces would change it by more than a quarter.", "In a film that its substrate holds in the plane, the transverse coefficient e₃₁,f, which is the charge on its faces for a stretch in the plane, is up to 0.34 C/m² in size, with the film's normal along (x, y, z) = (0.59, 0.59, 0.56). With that normal, e₃₁,f is +0.34 C/m² for a stretch along (x, y, z) = (−0.40, −0.40, 0.83), against +0.30 for one across that. Of the +0.34, −0.88 comes from the electrons with the atoms held, and +1.22 from the atoms' shifts. The harvesting figure e₃₁,f²/ε is up to 1.0 GPa, with the normal along (x, y, z) = (0.58, 0.58, 0.57), where the film's relative permittivity is 13.1.", "In size, the largest longitudinal d is 9.7 pC/N, along (x, y, z) = (0.58, 0.58, 0.58). The largest voltage coefficient g of a plate with electrodes on its faces, which is d over the free crystal's permittivity, both along its normal, is 81.9 mV m/N, along (x, y, z) = (0.56, 0.56, 0.60). The largest shear coefficient of any cut is 19.3 pC/N in size, with the field along a, and the shear in the plane normal to the field. The crystal isn't polar, so an equal pressure on all sides gives no polarisation.", "Those oversensitive figures came out as follows: the shear k² 4.0%.", "The electrons' and the atoms' parts largely cancel, so e and the figures that follow from it are rough.", "The remaining notes are on the crystal's structure and ground state.", "Learned potentials relaxed some other structures of this formula and put them higher, and DFT didn't calculate them, so one may still be lower."]}, "run_times": {"this_property": ["r²SCAN+rVV10 finite-difference Γ-point phonons with their ground state (8 atoms, 200 k-points): 87 s on 16 vCPUs (AMD EPYC).", "r²SCAN DFPT permittivity and Born charges with their ground state (8 atoms, 200 k-points, 12×12×12 k-mesh for the density and further k-points of its own for the field's response): 69 s on 16 vCPUs (AMD EPYC).", "r²SCAN+rVV10 single point with Berry-phase polarisation (8 atoms, 8×8×8 k-mesh): 2.2 min on 4 vCPUs (AMD EPYC).", "r²SCAN+rVV10 single point with Berry-phase polarisation, 4 runs (8 atoms, 8×8×8 k-mesh): 62 to 87 s each on 16 vCPUs (AMD EPYC), summing to 5.2 min.", "Together these used 2.2 vCPU-hours."]}}